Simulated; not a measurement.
{"material": "amorphous Y₀.₆Hf₀.₄O₁.₇ on monolayer MoS₂", "family": "amorphous insulators on monolayer channels", "design": {"channel": "MoS2", "host": "Y", "guest": "Hf", "share": 0.4, "nitrogen": 0}, "what": "one periodic stack of amorphous Y₀.₆Hf₀.₄O₁.₇ and monolayer MoS₂, with two interfaces", "formula": "Hf16Mo12Y24H8O72S24", "method": "A stack is periodic, with one perfect trigonal prismatic sheet of 12 formula units between the two faces of a film of the insulator. The film was melted and quenched alone by the learned potential PET-MAD, with every mass set to 25 u, and four hydrogens on each face, which extra anions balance (two H₂O in an oxide). Restraints kept it within 21 Å, the anions apart, and each hydrogen on an anion near its face. That potential, with D3's dispersion, laid the sheet on the film and set the stack's height. Then r²SCAN+rVV10 relaxed its atoms for up to about eight steps at Γ, and r²SCAN at one other k-point lined up the sheet and the film's middle by the potentials at their atoms. The insulator's edges are medians over 6 cells of the glass alone, which PET-MAD quenched and r²SCAN relaxed. They are from PBE0 with 1/ε∞ of exact exchange, in one snapshot of PET-MAD's zero-point and 300 K vibrations. The sheet is cut from the 2H crystal, as r²SCAN+rVV10 relaxes that. Its edges are the free sheet's in HSE06, each moved as spin–orbit coupling moves r²SCAN's. The code is our DFT code, but for the crystal, the spin–orbit shifts and the glass's ε∞, which are VASP's.", "check_against_measurements": {"summary": "This method failed its check, against 20 barriers for holes by photoemission on MoS₂ and WS₂ of one or more layers. A change of insulator was 1.31 eV off (root mean square), where 0.5 was allowed and predicting no change gives 1.28. The values were 1.0 eV off, and the worst, one each of TiO₂ and ZnO, 2.5 eV. Three changes of channel on silica were 0.95 eV off, against 0.57. Six conduction edges by internal photoemission were from 0.4 eV too low to 1.4 eV too high. These figures are from before hydrogen was tethered to the anions in the melt. The channel's gap, which the barrier for electrons subtracts, is unchecked, as are the density, the permittivity and the bonds.", "properties": {}}, "caveats": ["The barriers rest on the dipoles of the film's faces, which the potential and the assumed amount of hydrogen set, and the standard errors leave that out. The potential feels no long-range field, and nothing keeps a film unpolarised. So a stack's barriers are for the film's middle, between faces whose own can differ by 2 eV. An insulator that is grown on a sheet may meet it quite differently, and its screening of the sheet's gap isn't included.", "A stack has a gap if r²SCAN gives it over 0.3 eV at its one k-point. The others are averaged in, and the mean is unsound if they are the majority.", "By our own rule, a cell is partly crystallised if its cations' strongest Bragg peak is over half a perfect crystal's. Glassy ones have 0.15 to 0.4 of it, and some lie between.", "The hybrid's gaps of these glasses can miss those of real films by about 2 eV either way. Silica's is 9.9 eV against a measured 8.9 (Afanas'ev and Stesmans, 2000).", "The quick quench leaves defects in some films, such as molecules of water, or silicon with under four anions."], "this_stack": {"electron_barrier_ev": 3.32, "hole_barrier_ev": 0.587, "r2scan_gap_at_one_k_point_ev": 1.6}, "mean_of_all_stacks": {"electron_barrier_ev": 3.19, "hole_barrier_ev": 0.718, "percent_with_a_gap": 100.0}, "partly_crystallised": false, "strongest_bragg_peak_of_the_cations": 0.366, "closest_pair_across_without_hydrogen": {"atoms": "S–O", "angstrom": 2.92}, "hydrogens_on_no_anion": 0, "oxygens_with_two_or_more_hydrogens": 0, "quench_ps": 14.7, "structure_from_learned_potential": {"lattice_angstrom": [[11.0, 0.0, 0.0], [-5.5, 9.526, 0.0], [0.0, 0.0, 23.509]], "sites_fractional": [["Mo", 0.1526, 0.6632, 0.0554], ["S", 0.8201, 0.3303, 0.9885], ["S", 0.8182, 0.3297, 0.1209], ["Mo", 0.3189, 0.9956, 0.055], ["S", 0.9868, 0.663, 0.9895], ["S", 0.9854, 0.6623, 0.1222], ["Mo", 0.1519, 0.1637, 0.0561], ["S", 0.8191, 0.8295, 0.9896], ["S", 0.8181, 0.8294, 0.122], ["Mo", 0.3187, 0.4966, 0.0552], ["S", 0.9856, 0.1625, 0.9895], ["S", 0.9852, 0.1635, 0.1219], ["Mo", 0.4845, 0.8287, 0.0551], ["S", 0.1527, 0.4966, 0.9888], ["S", 0.1517, 0.4961, 0.121], ["Mo", 0.4859, 0.331, 0.0543], ["S", 0.1516, 0.9973, 0.9908], ["S", 0.1514, 0.9954, 0.1214], ["Mo", 0.6529, 0.6627, 0.0557], ["S", 0.3164, 0.3297, 0.9894], ["S", 0.3205, 0.3314, 0.1213], ["Mo", 0.8184, 0.9958, 0.0555], ["S", 0.4861, 0.6626, 0.9892], ["S", 0.4854, 0.6621, 0.1216], ["Mo", 0.6524, 0.1636, 0.0541], ["S", 0.3187, 0.8292, 0.9889], ["S", 0.3191, 0.8301, 0.1215], ["Mo", 0.8203, 0.4967, 0.0553], ["S", 0.4848, 0.1628, 0.9882], ["S", 0.4857, 0.1652, 0.1192], ["Mo", 0.9845, 0.828, 0.0559], ["S", 0.6551, 0.4979, 0.9895], ["S", 0.6529, 0.4957, 0.1214], ["Mo", 0.9855, 0.3298, 0.055], ["S", 0.6521, 0.9954, 0.9888], ["S", 0.6501, 0.9967, 0.1205], ["O", 0.3102, 0.826, 0.6705], ["Y", 0.2346, 0.3807, 0.5232], ["Y", 0.8116, 0.604, 0.3087], ["Y", 0.8891, 0.5766, 0.5606], ["Y", 0.8084, 0.4995, 0.6929], ["Y", 0.1954, 0.3735, 0.3705], ["O", 0.0875, 0.7102, 0.6093], ["O", 0.428, 0.1003, 0.5887], ["O", 0.6875, 0.0473, 0.3441], ["Hf", 0.8231, 0.1953, 0.4907], ["O", 0.7808, 0.1488, 0.2387], ["O", 0.7097, 0.1489, 0.571], ["O", 0.5025, 0.4358, 0.8743], ["Hf", 0.4382, 0.5186, 0.7228], ["Y", 0.0377, 0.5425, 0.4325], ["O", 0.3129, 0.3214, 0.7617], ["O", 0.2258, 0.2767, 0.4446], ["O", 0.7723, 0.7589, 0.4418], ["O", 0.7358, 0.3752, 0.3144], ["Y", 0.8748, 0.2784, 0.3175], ["Y", 0.9891, 0.4067, 0.7729], ["O", 0.1418, 0.9716, 0.6175], ["Hf", 0.1909, 0.6894, 0.3106], ["O", 0.265, 0.2065, 0.5562], ["O", 0.0049, 0.2363, 0.5408], ["O", 0.5723, 0.2431, 0.8095], ["O", 0.6204, 0.1353, 0.4681], ["Y", 0.7605, 0.8482, 0.5221], ["O", 0.5119, 0.7875, 0.4362], ["O", 0.5795, 0.5053, 0.2577], ["Hf", 0.5899, 0.1223, 0.7396], ["Hf", 0.5759, 0.9823, 0.2739], ["O", 0.2583, 0.0021, 0.448], ["O", 0.1329, 0.1982, 0.645], ["O", 0.2962, 0.1573, 0.2373], ["O", 0.6397, 0.0233, 0.6797], ["O", 0.4033, 0.592, 0.7978], ["Hf", 0.3179, 0.178, 0.6437], ["Hf", 0.0528, 0.0843, 0.571], ["O", 0.8718, 0.5859, 0.3946], ["O", 0.5532, 0.7857, 0.5657], ["O", 0.8907, 0.304, 0.4147], ["O", 0.033, 0.6977, 0.2781], ["Hf", 0.0971, 0.1957, 0.7302], ["O", 0.5145, 0.3027, 0.4832], ["O", 0.1296, 0.6032, 0.8269], ["O", 0.8539, 0.991, 0.6017], ["O", 0.8519, 0.5002, 0.791], ["O", 0.1117, 0.8621, 0.8702], ["O", 0.044, 0.699, 0.4947], ["O", 0.3715, 0.8635, 0.5189], ["Hf", 0.3921, 0.6963, 0.5058], ["Y", 0.6863, 0.3417, 0.4136], ["Hf", 0.0214, 0.6978, 0.816], ["O", 0.0709, 0.2817, 0.8072], ["O", 0.8211, 0.6416, 0.8601], ["Y", 0.3191, 0.7379, 0.7626], ["O", 0.0103, 0.9366, 0.5117], ["O", 0.6643, 0.4164, 0.5999], ["O", 0.5925, 0.8278, 0.2422], ["O", 0.8986, 0.0529, 0.7194], ["O", 0.0576, 0.3523, 0.6945], ["Y", 0.0059, 0.8174, 0.4266], ["O", 0.2546, 0.1728, 0.862], ["Y", 0.2009, 0.9026, 0.5381], ["Hf", 0.655, 0.4468, 0.819], ["O", 0.9148, 0.7413, 0.702], ["Y", 0.8574, 0.1968, 0.6462], ["O", 0.4686, 0.5495, 0.5072], ["Y", 0.4951, 0.9317, 0.6098], ["Y", 0.1114, 0.0758, 0.2939], ["O", 0.7822, 0.7019, 0.5833], ["O", 0.0807, 0.4882, 0.3398], ["Y", 0.5593, 0.559, 0.5942], ["Y", 0.8011, 0.8493, 0.6746], ["O", 0.0578, 0.6067, 0.7165], ["Hf", 0.124, 0.8345, 0.6822], ["O", 0.2814, 0.2223, 0.3438], ["Y", 0.5532, 0.5997, 0.4146], ["O", 0.3916, 0.5536, 0.3456], ["O", 0.8106, 0.3942, 0.5019], ["O", 0.3924, 0.8726, 0.3145], ["O", 0.1762, 0.8459, 0.7683], ["O", 0.9283, 0.4379, 0.6226], ["Y", 0.281, 0.3912, 0.8444], ["Hf", 0.6002, 0.2497, 0.5464], ["O", 0.539, 0.4102, 0.3827], ["O", 0.2253, 0.5284, 0.4569], ["Hf", 0.1413, 0.5595, 0.6442], ["O", 0.6217, 0.4979, 0.7453], ["Y", 0.7871, 0.9272, 0.3785], ["Y", 0.4297, 0.9459, 0.4121], ["O", 0.4481, 0.1517, 0.7033], ["O", 0.9704, 0.9091, 0.3496], ["O", 0.3057, 0.5848, 0.6954], ["O", 0.1805, 0.0573, 0.7194], ["O", 0.251, 0.5655, 0.5732], ["O", 0.5347, 0.1332, 0.2408], ["O", 0.4119, 0.3903, 0.6508], ["Y", 0.3173, 0.076, 0.793], ["Hf", 0.3568, 0.2059, 0.4249], ["O", 0.816, 0.0252, 0.4627], ["Y", 0.4912, 0.2863, 0.2958], ["O", 0.7854, 0.2899, 0.7208], ["O", 0.3008, 0.6148, 0.2521], ["O", 0.591, 0.6766, 0.6754], ["O", 0.6722, 0.7188, 0.3332], ["O", 0.4806, 0.1505, 0.3736], ["O", 0.4563, 0.9607, 0.7868], ["O", 0.0202, 0.1969, 0.3201], ["Hf", 0.5101, 0.6352, 0.2769], ["O", 0.1858, 0.7522, 0.3903], ["H", 0.6185, 0.1907, 0.2188], ["H", 0.2917, 0.6292, 0.2123], ["H", 0.3199, 0.1159, 0.2064], ["H", 0.8277, 0.1309, 0.2081], ["H", 0.4762, 0.3615, 0.9018], ["H", 0.1899, 0.1057, 0.8888], ["H", 0.0877, 0.8614, 0.9095], ["H", 0.808, 0.6982, 0.8879]]}, "structure_after_r2scan": {"lattice_angstrom": [[11.0, 0.0, 0.0], [-5.5, 9.526, 0.0], [0.0, 0.0, 23.509]], "sites_fractional": [["Mo", 0.1287, 0.7013, 0.0534], ["S", 0.7951, 0.3681, 0.9867], ["S", 0.7948, 0.3667, 0.1201], ["Mo", 0.2954, 0.0345, 0.0534], ["S", 0.9617, 0.7002, 0.9872], ["S", 0.962, 0.701, 0.1203], ["Mo", 0.1283, 0.201, 0.0527], ["S", 0.795, 0.867, 0.9865], ["S", 0.795, 0.8676, 0.12], ["Mo", 0.2946, 0.5341, 0.0526], ["S", 0.9615, 0.2012, 0.9864], ["S", 0.9625, 0.2008, 0.1192], ["Mo", 0.4611, 0.8672, 0.0527], ["S", 0.1276, 0.5345, 0.9865], ["S", 0.1286, 0.5342, 0.1196], ["Mo", 0.4629, 0.3689, 0.0525], ["S", 0.1278, 0.033, 0.9874], ["S", 0.1274, 0.0342, 0.1195], ["Mo", 0.6287, 0.7011, 0.0534], ["S", 0.2949, 0.3681, 0.9859], ["S", 0.2957, 0.3679, 0.1191], ["Mo", 0.7952, 0.0339, 0.0529], ["S", 0.462, 0.7008, 0.9863], ["S", 0.4606, 0.7, 0.1191], ["Mo", 0.6287, 0.2007, 0.0531], ["S", 0.2945, 0.8677, 0.9865], ["S", 0.2957, 0.8679, 0.1201], ["Mo", 0.7954, 0.5344, 0.0538], ["S", 0.4622, 0.2004, 0.9867], ["S", 0.4629, 0.2031, 0.119], ["Mo", 0.961, 0.8668, 0.0534], ["S", 0.6316, 0.5369, 0.9873], ["S", 0.6283, 0.5343, 0.1199], ["Mo", 0.9616, 0.3675, 0.0532], ["S", 0.6283, 0.034, 0.9864], ["S", 0.6276, 0.0325, 0.1187], ["O", 0.3157, 0.807, 0.6681], ["Y", 0.2434, 0.3732, 0.5261], ["Y", 0.8078, 0.5808, 0.3114], ["Y", 0.8964, 0.5624, 0.5607], ["Y", 0.8206, 0.4875, 0.692], ["Y", 0.1997, 0.3607, 0.3703], ["O", 0.0883, 0.7006, 0.6114], ["O", 0.4361, 0.089, 0.588], ["O", 0.697, 0.0349, 0.3449], ["Hf", 0.8316, 0.1823, 0.4917], ["O", 0.78, 0.1365, 0.2366], ["O", 0.7184, 0.1388, 0.5715], ["O", 0.5127, 0.4163, 0.8763], ["Hf", 0.4467, 0.5104, 0.7241], ["Y", 0.0441, 0.529, 0.4338], ["O", 0.3255, 0.311, 0.7631], ["O", 0.2509, 0.2834, 0.4455], ["O", 0.7731, 0.734, 0.4478], ["O", 0.7385, 0.3542, 0.3128], ["Y", 0.883, 0.265, 0.3171], ["Y", 0.003, 0.4028, 0.7755], ["O", 0.1534, 0.9647, 0.6184], ["Hf", 0.1923, 0.6799, 0.3122], ["O", 0.2743, 0.1968, 0.5566], ["O", 0.0132, 0.2235, 0.5407], ["O", 0.5772, 0.2344, 0.8082], ["O", 0.6273, 0.1217, 0.4685], ["Y", 0.7729, 0.8347, 0.5272], ["O", 0.5251, 0.7737, 0.4355], ["O", 0.5735, 0.4847, 0.2573], ["Hf", 0.601, 0.1142, 0.7398], ["Hf", 0.5802, 0.969, 0.2762], ["O", 0.2642, 0.9912, 0.4499], ["O", 0.1428, 0.1913, 0.6453], ["O", 0.2903, 0.1195, 0.2394], ["O", 0.6499, 0.0155, 0.6797], ["O", 0.4191, 0.583, 0.8009], ["Hf", 0.3291, 0.1709, 0.6437], ["Hf", 0.0629, 0.0742, 0.5725], ["O", 0.8743, 0.5674, 0.396], ["O", 0.5646, 0.7772, 0.5668], ["O", 0.9028, 0.2869, 0.4143], ["O", 0.0339, 0.6905, 0.2813], ["Hf", 0.1069, 0.1888, 0.7306], ["O", 0.5272, 0.2956, 0.4811], ["O", 0.133, 0.606, 0.8244], ["O", 0.8663, 0.9803, 0.6055], ["O", 0.8568, 0.4858, 0.7917], ["O", 0.099, 0.8705, 0.8565], ["O", 0.0514, 0.6862, 0.4958], ["O", 0.3806, 0.8527, 0.5171], ["Hf", 0.4044, 0.6873, 0.506], ["Y", 0.6935, 0.3237, 0.4126], ["Hf", 0.0191, 0.6973, 0.8032], ["O", 0.0858, 0.2765, 0.8089], ["O", 0.8219, 0.646, 0.8504], ["Y", 0.3317, 0.7315, 0.767], ["O", 0.0166, 0.9218, 0.5142], ["O", 0.6703, 0.4035, 0.5987], ["O", 0.598, 0.8144, 0.2458], ["O", 0.9092, 0.0453, 0.7215], ["O", 0.0666, 0.3436, 0.696], ["Y", 0.0069, 0.8022, 0.4283], ["O", 0.2764, 0.1677, 0.8677], ["Y", 0.2078, 0.8889, 0.5389], ["Hf", 0.6631, 0.4391, 0.8165], ["O", 0.9369, 0.7398, 0.7188], ["Y", 0.8675, 0.1874, 0.647], ["O", 0.4782, 0.5383, 0.5113], ["Y", 0.5069, 0.9227, 0.6101], ["Y", 0.1109, 0.0584, 0.2972], ["O", 0.7975, 0.6924, 0.5941], ["O", 0.0875, 0.4796, 0.3407], ["Y", 0.5701, 0.5503, 0.5975], ["Y", 0.8145, 0.8379, 0.6794], ["O", 0.0613, 0.5971, 0.717], ["Hf", 0.1405, 0.8303, 0.6824], ["O", 0.2847, 0.2057, 0.3456], ["Y", 0.5552, 0.5709, 0.4195], ["O", 0.3972, 0.5362, 0.3493], ["O", 0.8214, 0.3801, 0.5012], ["O", 0.3973, 0.8597, 0.3165], ["O", 0.2031, 0.8437, 0.7657], ["O", 0.9393, 0.4288, 0.6225], ["Y", 0.2955, 0.3811, 0.845], ["Hf", 0.6071, 0.2365, 0.5452], ["O", 0.5511, 0.3955, 0.3787], ["O", 0.2351, 0.5225, 0.4598], ["Hf", 0.1534, 0.5541, 0.6461], ["O", 0.6308, 0.4854, 0.7418], ["Y", 0.7698, 0.8979, 0.3858], ["Y", 0.433, 0.9326, 0.4146], ["O", 0.4555, 0.1375, 0.7025], ["O", 0.9686, 0.9096, 0.3576], ["O", 0.3091, 0.572, 0.7008], ["O", 0.1905, 0.0508, 0.7197], ["O", 0.2639, 0.5598, 0.5761], ["O", 0.5334, 0.1132, 0.2376], ["O", 0.4183, 0.383, 0.6516], ["Y", 0.3288, 0.0708, 0.793], ["Hf", 0.3639, 0.1929, 0.4254], ["O", 0.8176, 0.0061, 0.4675], ["Y", 0.4913, 0.2655, 0.2956], ["O", 0.7963, 0.2825, 0.7209], ["O", 0.3081, 0.6053, 0.2547], ["O", 0.5992, 0.6721, 0.6787], ["O", 0.6769, 0.6942, 0.3365], ["O", 0.4851, 0.1342, 0.3739], ["O", 0.4745, 0.9537, 0.7882], ["O", 0.0411, 0.2025, 0.3096], ["Hf", 0.5149, 0.6193, 0.2814], ["O", 0.1867, 0.7412, 0.3913], ["H", 0.6207, 0.1714, 0.2175], ["H", 0.3149, 0.6388, 0.2162], ["H", 0.3253, 0.0748, 0.2144], ["H", 0.8358, 0.1053, 0.2167], ["H", 0.4723, 0.3228, 0.8926], ["H", 0.1922, 0.0875, 0.8821], ["H", 0.0495, 0.8608, 0.8916], ["H", 0.8051, 0.7117, 0.871]]}, "definitions": "The barrier for holes is the channel's valence edge less the insulator's, and that for electrons is the insulator's conduction edge less the channel's. By our own rule, the glass's valence edge passes over one filled level for every 20 anions, which in oxides usually puts it 0.2 to 0.7 eV under the highest, and with nitrogen can put it further. Its conduction edge passes over up to as many empty levels that are spread over fewer than ten atoms.", "run_times": ["r²SCAN and HSE06 on the channel in our DFT code, 2 runs (3 to 12 atoms): 8 to 30 s each on 16 vCPUs (AMD EPYC, Intel Xeon).", "melt, quench and vibrations of the glass with PET-MAD, 6 runs (100 atoms): 817 to 2,435 s each on 4 vCPUs (AMD EPYC, Intel Xeon).", "r²SCAN relaxation of the glass in our DFT code, 6 runs (100 atoms): 162 to 617 s each on 16 vCPUs (AMD EPYC, Intel Xeon).", "levels of the glass in our DFT code, once with HSE06 and twice with dielectric-dependent PBE0, 6 runs (100 atoms): 438 to 1,400 s each on 16 vCPUs (AMD EPYC, Intel Xeon).", "melt and quench of the film with PET-MAD, 16 runs (120 atoms): 1,309 to 3,450 s each on 4 vCPUs (AMD EPYC).", "relaxation of the sheet on the film with PET-MAD and D3, 16 runs (156 atoms): 370 to 601 s each on 4 vCPUs (AMD EPYC).", "r²SCAN+rVV10 relaxation of the stack in our DFT code, 16 runs (156 atoms): 68 to 135 s each on 16 vCPUs (AMD EPYC, Intel Xeon)."]}